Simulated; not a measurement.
{"material": "amorphous SiO₂/largely crystalline HfO₂ with an oxide layer of Sc", "family": "dipole layers between amorphous silica and largely crystalline hafnia", "design": {"dopant": "Sc", "codopant": null, "share": 50}, "added_cations_1e14_per_cm2": {"Sc": 7.26}, "method": "Learned potentials made this structure. NEP89 quenched the two films, and PET-MAD relaxed them, and then, with every mass set to 25 u, melted the middle of the stack at 5000 K, held it at 3200 K for 4.5 ps, cooled it to 1400 K in 9 ps and then to 100 K, and relaxed it. r²SCAN at 500 eV (PAW, Γ point, dipole correction) then relaxed it for up to 12 steps, towards 0.12 eV/Å. Atoms tagged 0 stayed where the potentials put them, and those tagged 2 moved as one body. The undoped stacks' and crystalline oxides' values were calculated beforehand in the DFT code, with the same PAW files. A threshold shift is the vacuum step of a blank, which is the same stack with a layer of HfO₂, less this stack's.", "check_against_measurements": "This method missed its check: for six elements, differences between mean shifts were 0.32 V off, where 0.25 was allowed and predicting no change gives 0.44. That supports a large change's direction, and not its size. The other quantities are unchecked. Measured with Sc alone, in other stacks: −0.05 V for a whole film of its oxide, with fixed charge taken out (Adachi et al., ECS Transactions 11(4), 157, 2007).", "limits": "There is no silicon channel, gate metal or fixed charge, and the layer was put at the interface by hand. The potentials have no explicit long-range electrostatics. PET-MAD's energies favour large dipoles more than r²SCAN's do, so it probably exaggerates differences between layers. The slab's free faces can set its gap. The melt's height is fixed by an assumed volume for each oxide, which the added thickness mostly repeats.", "note": "This is one small glass. Its step scatters from glass to glass by 0.6 to 1.2 V, depending on the layer, so only the mean of many is a prediction. A state's shares are as the DFT code divides it among the atoms, and another division would give other shares.", "zero_of_the_shifts": "The blank only adds HfO₂ to HfO₂, which should shift nothing, yet its vacuum step lies 0.26 ± 0.05 V from that of the stack with no layer, for an unknown cause. So the zero of these shifts is unsure by about that much, and those from the blank were mostly more negative than the measured ones. This layer's mean shift is negative from the blank and positive from the stack with no layer, so the calculation doesn't show which way it moves a threshold.", "threshold_shift_of_all_cells_V": {"mean": -0.062, "standard_error": 0.065, "cells": 127, "mean_from_the_stack_with_no_layer": 0.209}, "r2SCAN": {"vacuum_step_hafnia_less_silica_eV": -1.2, "slab_gap_eV": 4.063, "highest_filled_state_shares": {"O": 0.96, "Si": 0.0, "Hf": 0.04, "Sc": 0.0}, "lowest_empty_state_shares": {"O": 0.42, "Si": 0.0, "Hf": 0.56, "Sc": 0.02}, "threshold_shift_V": 0.109, "largest_force_left_eV_per_angstrom": 0.077, "dopants": {"Sc": {"effective_coordination_number": 4.68, "oxygen_bond_angstrom": 2.061, "share_of_its_oxygens_on_Si": 0.32, "share_of_its_oxygens_on_Hf": 0.71}}, "Si_O_Si_bridges": 41, "oxygens_on_one_Si": 14, "O_O_bonds": 0}, "structure_from_the_learned_potentials": {"cell_angstrom": [10.5, 10.5, 29.0], "elements": "O O O Si O O Si Si O O O O O O Si O O Si Si O O O Si O O Si Si Si Si O O O Si Si O O O O O O O O O Si O Si O O O O O O Si Si Si O Si O Si O Si O O Si O Si Si O O O O O O O Hf Hf O O O Hf O O O Hf O Hf Hf O O O O Hf O Hf O O Hf O Hf O Hf O O Hf O Hf O O O O O O Hf O O O O Hf Hf Hf O O O O O Hf O Hf O O O Hf Hf Hf O O Hf O Hf O O O O O Sc O O O O O O Sc O O Sc Sc Sc O O Sc O Sc Sc O", "tags": "01010100010011000111100111110000001010000111001100110011100000001111001121211112211112222111111121111222212212222111221122211112121121122122112111111111111111111111", "positions_angstrom": [[1.491, 1.993, 8.855], [2.826, 3.483, 10.625], [9.067, 2.102, 5.35], [3.568, 0.169, 10.615], [9.126, 8.83, 7.507], [2.962, 8.647, 12.789], [10.117, 4.784, 8.231], [3.852, 3.66, 6.518], [1.049, 8.034, 7.574], [1.541, 5.728, 15.248], [8.272, 7.332, 5.507], [5.706, 0.946, 8.076], [7.559, 2.152, 9.743], [0.198, 10.181, 8.918], [5.2, 6.271, 7.133], [8.322, 10.027, 5.312], [3.523, 3.583, 8.078], [0.802, 0.869, 9.785], [5.369, 3.0, 14.483], [0.48, 4.389, 12.342], [8.689, 8.885, 11.794], [2.605, 4.09, 5.606], [10.39, 8.672, 8.51], [2.663, 6.02, 12.492], [9.163, 6.215, 11.712], [8.597, 2.078, 10.971], [7.422, 9.949, 11.618], [9.746, 4.724, 11.376], [1.323, 4.971, 5.981], [8.034, 4.657, 5.703], [4.728, 7.453, 6.127], [4.507, 6.543, 8.58], [7.152, 0.854, 8.828], [3.943, 8.838, 6.423], [2.612, 7.392, 10.261], [4.949, 4.838, 6.429], [10.123, 4.683, 9.816], [9.481, 3.463, 7.527], [6.614, 1.457, 5.631], [8.233, 0.871, 7.608], [0.058, 4.29, 5.241], [7.217, 10.16, 9.976], [6.628, 7.822, 16.824], [3.803, 7.94, 9.285], [1.112, 4.947, 7.609], [1.286, 8.006, 5.961], [10.086, 1.563, 10.616], [3.82, 1.311, 9.506], [4.82, 10.1, 5.996], [6.773, 6.34, 7.394], [5.131, 1.376, 14.35], [10.016, 7.759, 9.773], [9.26, 3.594, 5.91], [5.319, 1.043, 6.486], [2.943, 2.662, 9.267], [1.89, 0.119, 10.76], [6.863, 6.796, 18.041], [9.29, 6.03, 7.592], [9.034, 8.709, 5.882], [0.013, 8.662, 5.233], [8.076, 6.075, 6.51], [2.578, 8.879, 5.573], [1.52, 6.485, 5.484], [8.101, 0.973, 5.986], [6.204, 9.609, 12.57], [2.332, 7.44, 11.882], [9.709, 7.703, 11.35], [0.136, 8.409, 14.988], [3.565, 8.89, 8.002], [4.25, 2.17, 6.09], [4.29, 9.214, 10.268], [0.799, 9.976, 19.581], [6.941, 5.403, 23.06], [0.453, 1.842, 20.934], [4.229, 5.64, 23.16], [4.635, 7.98, 16.662], [3.369, 4.816, 17.514], [4.978, 9.573, 15.541], [8.651, 3.532, 11.689], [4.346, 1.738, 23.2], [8.253, 0.289, 23.202], [4.76, 1.101, 17.64], [7.687, 3.847, 20.038], [9.373, 9.016, 19.335], [4.936, 3.578, 19.415], [7.01, 7.331, 22.374], [1.447, 3.596, 21.591], [5.307, 7.353, 23.593], [0.027, 3.521, 23.18], [0.587, 0.367, 16.806], [5.311, 6.58, 18.514], [3.886, 5.336, 19.458], [9.728, 8.353, 17.436], [4.382, 10.087, 13.592], [8.386, 1.336, 20.919], [4.305, 6.549, 15.384], [9.603, 9.111, 22.996], [0.068, 7.348, 19.828], [8.868, 4.028, 16.784], [4.701, 3.243, 16.005], [0.665, 1.378, 18.517], [8.07, 8.089, 23.767], [8.356, 6.213, 21.229], [9.219, 5.14, 22.754], [5.736, 1.987, 21.767], [3.668, 2.781, 18.027], [2.76, 2.147, 22.118], [4.939, 5.428, 21.346], [10.26, 5.369, 17.79], [2.375, 5.053, 22.597], [3.024, 0.03, 23.36], [8.528, 9.044, 21.285], [6.431, 3.909, 21.612], [2.359, 4.007, 19.853], [7.873, 0.302, 15.442], [2.683, 6.847, 20.235], [10.302, 6.8, 23.24], [4.218, 8.967, 22.83], [0.309, 6.881, 16.397], [4.407, 0.024, 19.349], [4.676, 3.688, 23.675], [5.537, 0.048, 23.32], [8.064, 3.328, 22.658], [9.68, 2.854, 18.373], [2.035, 7.49, 17.245], [9.234, 5.737, 19.48], [1.843, 2.468, 17.162], [9.43, 1.832, 22.537], [9.029, 0.325, 18.476], [0.251, 0.383, 23.147], [3.402, 9.688, 20.986], [7.849, 1.987, 19.034], [6.873, 0.148, 21.694], [3.357, 4.873, 15.494], [3.871, 8.977, 18.322], [2.922, 7.381, 23.056], [1.732, 0.251, 21.626], [9.839, 2.884, 15.289], [1.339, 6.858, 21.848], [5.844, 8.802, 21.427], [2.775, 1.265, 19.325], [0.012, 5.068, 21.091], [0.881, 8.827, 21.963], [6.368, 0.452, 19.645], [8.532, 1.657, 14.208], [7.662, 5.389, 17.807], [0.685, 7.924, 12.08], [4.481, 4.049, 13.631], [7.909, 7.451, 19.124], [6.986, 3.029, 14.467], [2.503, 0.167, 14.426], [0.273, 4.482, 14.351], [10.317, 0.506, 14.172], [9.41, 5.494, 15.419], [2.718, 4.074, 12.433], [6.088, 0.954, 16.145], [1.082, 9.506, 13.645], [2.03, 3.358, 14.348], [7.363, 2.506, 17.159], [9.584, 9.844, 16.056], [8.036, 0.985, 12.103], [1.984, 8.261, 19.002], [1.329, 1.599, 15.3], [4.064, 0.738, 12.012]]}, "structure_after_r2SCAN": {"cell_angstrom": [10.5, 10.5, 29.0], "elements": "O O O Si O O Si Si O O O O O O Si O O Si Si O O O Si O O Si Si Si Si O O O Si Si O O O O O O O O O Si O Si O O O O O O Si Si Si O Si O Si O Si O O Si O Si Si O O O O O O O Hf Hf O O O Hf O O O Hf O Hf Hf O O O O Hf O Hf O O Hf O Hf O Hf O O Hf O Hf O O O O O O Hf O O O O Hf Hf Hf O O O O O Hf O Hf O O O Hf Hf Hf O O Hf O Hf O O O O O Sc O O O O O O Sc O O Sc Sc Sc O O Sc O Sc Sc O", "tags": "01010100010011000111100111110000001010000111001100110011100000001111001121211112211112222111111121111222212212222111221122211112121121122122112111111111111111111111", "positions_angstrom": [[1.491, 1.993, 8.855], [2.903, 3.442, 10.616], [9.067, 2.102, 5.35], [3.613, 0.15, 10.596], [9.126, 8.83, 7.507], [3.093, 8.642, 12.751], [10.117, 4.784, 8.231], [3.852, 3.66, 6.518], [1.049, 8.034, 7.574], [1.825, 5.736, 15.248], [8.272, 7.332, 5.507], [5.706, 0.946, 8.076], [7.575, 2.148, 9.75], [0.216, 10.174, 8.924], [5.2, 6.271, 7.133], [8.322, 10.027, 5.312], [3.523, 3.583, 8.078], [0.836, 0.853, 9.792], [5.589, 3.011, 14.385], [0.602, 4.364, 12.3], [8.792, 8.88, 11.769], [2.605, 4.09, 5.606], [10.39, 8.672, 8.51], [2.776, 6.012, 12.493], [9.267, 6.198, 11.733], [8.635, 2.066, 10.964], [7.518, 9.927, 11.592], [9.835, 4.702, 11.387], [1.323, 4.971, 5.981], [8.034, 4.657, 5.703], [4.728, 7.453, 6.127], [4.507, 6.543, 8.58], [7.152, 0.854, 8.828], [3.943, 8.838, 6.423], [2.646, 7.384, 10.257], [4.949, 4.838, 6.429], [10.146, 4.664, 9.811], [9.481, 3.463, 7.527], [6.614, 1.457, 5.631], [8.233, 0.871, 7.608], [0.058, 4.29, 5.241], [7.269, 10.149, 9.957], [6.956, 7.86, 16.764], [3.822, 7.938, 9.279], [1.112, 4.947, 7.609], [1.286, 8.006, 5.961], [10.124, 1.548, 10.62], [3.812, 1.27, 9.453], [4.82, 10.1, 5.996], [6.773, 6.34, 7.394], [5.33, 1.394, 14.224], [10.07, 7.736, 9.768], [9.26, 3.594, 5.91], [5.319, 1.043, 6.486], [2.956, 2.636, 9.252], [1.932, 0.111, 10.772], [7.19, 6.827, 17.983], [9.29, 6.03, 7.592], [9.034, 8.709, 5.882], [0.013, 8.662, 5.233], [8.076, 6.075, 6.51], [2.578, 8.879, 5.573], [1.52, 6.485, 5.484], [8.101, 0.973, 5.986], [6.305, 9.548, 12.529], [2.427, 7.43, 11.886], [9.806, 7.685, 11.355], [0.385, 8.44, 14.966], [3.565, 8.89, 8.002], [4.25, 2.17, 6.09], [4.341, 9.199, 10.244], [1.125, 9.993, 19.518], [7.302, 5.439, 23.025], [0.806, 1.876, 20.897], [4.59, 5.676, 23.125], [4.964, 8.026, 16.615], [3.708, 4.837, 17.467], [5.23, 9.623, 15.485], [8.738, 3.508, 11.701], [4.706, 1.774, 23.164], [8.614, 0.325, 23.167], [5.085, 1.14, 17.611], [8.041, 3.899, 19.996], [9.703, 9.02, 19.304], [5.269, 3.597, 19.363], [7.371, 7.367, 22.339], [1.808, 3.632, 21.556], [5.668, 7.389, 23.558], [0.388, 3.557, 23.144], [0.813, 0.411, 16.752], [5.636, 6.61, 18.452], [4.237, 5.363, 19.424], [9.997, 8.373, 17.399], [4.544, 10.103, 13.569], [8.732, 1.391, 20.884], [4.575, 6.602, 15.344], [9.964, 9.147, 22.96], [0.401, 7.374, 19.791], [9.175, 4.044, 16.763], [4.96, 3.22, 15.923], [0.968, 1.393, 18.484], [8.43, 8.125, 23.732], [8.717, 6.249, 21.194], [9.58, 5.176, 22.719], [6.097, 2.023, 21.732], [3.962, 2.805, 18.006], [3.12, 2.183, 22.083], [5.3, 5.464, 21.31], [10.576, 5.39, 17.759], [2.736, 5.089, 22.562], [3.385, 0.066, 23.324], [8.889, 9.08, 21.25], [6.792, 3.945, 21.577], [2.712, 4.023, 19.8], [8.117, 0.361, 15.417], [3.029, 6.865, 20.196], [10.663, 6.836, 23.205], [4.579, 9.003, 22.794], [0.594, 6.912, 16.378], [4.74, 0.05, 19.305], [5.037, 3.724, 23.639], [5.898, 0.084, 23.285], [8.425, 3.364, 22.623], [9.992, 2.875, 18.349], [2.319, 7.524, 17.22], [9.557, 5.725, 19.455], [2.136, 2.476, 17.128], [9.791, 1.868, 22.502], [9.333, 0.34, 18.466], [0.612, 0.419, 23.112], [3.75, 9.711, 20.947], [8.161, 1.998, 18.999], [7.234, 0.184, 21.659], [3.643, 4.921, 15.463], [4.204, 9.01, 18.273], [3.283, 7.417, 23.02], [2.093, 0.287, 21.591], [10.11, 2.92, 15.238], [1.7, 6.894, 21.813], [6.204, 8.838, 21.391], [3.095, 1.276, 19.293], [0.366, 5.09, 21.051], [1.242, 8.863, 21.928], [6.699, 0.479, 19.616], [8.799, 1.682, 14.159], [7.963, 5.416, 17.733], [0.784, 7.906, 12.077], [4.719, 4.092, 13.562], [8.221, 7.461, 19.09], [7.206, 2.99, 14.429], [2.695, 0.174, 14.398], [0.531, 4.536, 14.315], [10.526, 0.54, 14.117], [9.691, 5.53, 15.396], [2.924, 4.063, 12.413], [6.338, 1.073, 16.056], [1.262, 9.541, 13.59], [2.268, 3.377, 14.288], [7.673, 2.554, 17.13], [9.808, 9.858, 16.039], [8.107, 0.959, 12.09], [2.316, 8.292, 18.974], [1.558, 1.635, 15.271], [4.171, 0.728, 11.961]]}, "run_times": ["melt and quench of 2 cells with the learned potential PET-MAD, 64 runs (164 atoms): 3,988 to 5,623 s each on 4 vCPUs (AMD EPYC).", "r²SCAN relaxation, 127 runs (164 atoms): 100 to 1,087 s each on 16 vCPUs (AMD EPYC, Intel Xeon).", "HSE06 single point, 4 runs (164 atoms): 388 to 533 s each on 16 vCPUs (AMD EPYC)."]}